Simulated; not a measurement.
{"formula": "CuAg12Au5", "space_group": "C2/m", "property": "Mössbauer parameters", "of": {"nucleus": "197Au"}, "method": {"name": "r²SCAN", "program": "dft", "known_error": "Those of linear gold(I) were 11 to 38% too small, and those of square-planar gold(III) up to 1.9 mm/s off, most of all where the measured one is near zero."}, "notes": ["Spin–orbit coupling is left out, which can move the gradients at and beside Au. In our tests it moved some heavy elements' by next to nothing, and Bi's in Bi₂Se₃ by over half."], "caution": "Some of these results are doubtful; see the notes after them.", "values": {"sites": {"Au1": {"isomer_shift_mm_per_s": null, "quadrupole_splitting_mm_per_s": -0.73, "Vzz_1e21_V_per_m2": -6.78, "asymmetry": 0.36, "Vzz_axis": "towards a neighbouring Au"}, "Au2": {"isomer_shift_mm_per_s": null, "quadrupole_splitting_mm_per_s": -0.3, "Vzz_1e21_V_per_m2": -2.86, "asymmetry": 0.03, "Vzz_axis": "along its bonds to Au and Cu"}, "Au3": {"isomer_shift_mm_per_s": null, "quadrupole_splitting_mm_per_s": -0.56, "Vzz_1e21_V_per_m2": -5.18, "asymmetry": 0.35, "Vzz_axis": "towards a neighbouring Au"}}}, "structure": {"cell": {"a": 14.915, "b": 8.662, "c": 5.012, "beta": 108.63}, "sites": [["Cu", "2a", 0, 0, 0], ["Ag", "4g", 0, 0.3279, 0], ["Ag", "4h", 0, 0.1637, 0.5], ["Ag", "8j", 0.1645, 0.1647, 0.3332], ["Ag", "8j", 0.1673, 0.3334, 0.8337], ["Au", "2d", 0, 0.5, 0.5], ["Au", "4i", 0.1615, 0, 0.8393], ["Au", "4i", 0.3328, 0, 0.6683]], "relaxed_in": "r²SCAN", "starting_structure": "a calculated one from the Alexandria database"}, "ground_state": {"method": "r²SCAN", "program": "dft", "energy_above_hull_meV_per_atom": 24, "magnetic_order": "none"}, "notes_on_the_results": {"notes": ["The parameters are for atoms at rest. Velocities are for the γ ray of 77.3 keV. The splitting has the sign of eQVzz, for the ground level's tabulated quadrupole moment Q of +547 mb (Stone, IAEA, INDC(NDS)-0833, 2021). A site's number counts its element's sites in the structure's order.", "At Au1 the isomer shift comes out as +1.06 mm/s.", "At Au1, a coarser mesh of k-points changes the quadrupole splitting by 0.06 mm/s.", "At Au2 the isomer shift comes out as +1.29 mm/s.", "At Au2, a coarser mesh of k-points changes the quadrupole splitting by 0.06 mm/s.", "At Au3 the isomer shift comes out as +1.10 mm/s.", "At Au3, a coarser mesh of k-points changes the quadrupole splitting by 0.05 mm/s.", "By Löwdin's projections in the DFT code, Au1's d orbitals hold 9.80 electrons, and dxy + dx²−y² − (dxz + dyz)/2 − dz² is +0.02, with z along the axis of Vzz; Au2's d orbitals hold 9.80 electrons, and dxy + dx²−y² − (dxz + dyz)/2 − dz² is +0.01, with z along the axis of Vzz; Au3's d orbitals hold 9.80 electrons, and dxy + dx²−y² − (dxz + dyz)/2 − dz² is +0.01, with z along the axis of Vzz. These counts move charge from anions to cations, so they compare only between sites with like neighbours, and to about 0.03 electron. A positive imbalance makes Vzz more positive, but uneven p orbitals, which aren't counted, often outweigh it.", "The isomer shift is against a source in Pt, from the density at the nucleus by a straight line that is fitted to the measured shifts of 12 sites. It misses those by nearly a fifth of their range, so the shift isn't given as a value."]}, "run_times": {"this_property": ["r²SCAN single point with electric field gradients (18 atoms, 600 k-points): 64 s on 16 vCPUs (Intel Xeon).", "r²SCAN single point with electric field gradients on a coarser k-mesh as a check (18 atoms, 300 k-points): 60 s on 16 vCPUs (Intel Xeon).", "r²SCAN single point (18 atoms, 704 k-points): 3.5 min on 16 vCPUs (Intel Xeon).", "Together these used 89 vCPU-minutes."]}}